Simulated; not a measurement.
{"formula": "PtCu15Au4", "space_group": "P4/mmm", "property": "optical response and colour of a metal", "method": {"name": "r²SCAN", "program": "dft", "known_error": "In our tests on 21 metals, its reflectance near 633 nm missed the measured one by 4 percentage points in the median, but by 19 to 28 in copper, TiN and AuAl₂, and in an earlier test by 38 in VN."}, "notes": ["The spectrum is that of independent particles, without local fields or spin–orbit coupling. The free electrons' damping isn't calculated, but taken as 0.1 eV. The transitions between bands are smeared by 0.1 eV, and their lifetimes, which would smooth peaks and dips, are left out.", "A reflectance is a flat surface's at normal incidence, and the colour is that of its mirror reflection in daylight. They and ε are means over polarisations. The film is free-standing and has that mean ε, and the sunlight is AM1.5G. The sphere is far smaller than the wavelength, and a value for a range is a mean over photon energy.", "r²SCAN puts the filled d bands of Cu and Au too high, so any transitions from them begin too low, in a true metal by some tenths of an eV.", "The lowest plasmon is taken as the first energy at which ε₁ rises through zero with an ε₂ under 2, or under 5 if that zero is sharp."], "structure": {"cell": {"a": 3.729, "c": 18.551}, "sites": [["Pt", "1a", 0, 0, 0], ["Cu", "1c", 0.5, 0.5, 0], ["Cu", "2e", 0, 0.5, 0.5], ["Cu", "2h", 0.5, 0.5, 0.1977], ["Cu", "2h", 0.5, 0.5, 0.3992], ["Cu", "4i", 0, 0.5, 0.0971], ["Cu", "4i", 0, 0.5, 0.2985], ["Au", "2g", 0, 0, 0.1979], ["Au", "2g", 0, 0, 0.3993]], "relaxed_in": "r²SCAN", "starting_structure": "a calculated one from the Alexandria database"}, "values": {"unscreened_plasma_energy_of_free_electrons_eV": 6.5, "least_unscreened_plasma_energy_over_polarisations_eV": 6.27, "polarisation_of_plasmon_and_onset": "none, as they are those of the mean ε", "lowest_plasmon_eV": null, "interband_onset_eV": null, "reflectance_percent": {"450 nm": 56, "550 nm": 64, "633 nm": 70, "650 nm": 71}, "permittivity_at_633_nm": {"ε1": -11, "ε2": 11}, "interband_ε2": {"0.5 eV": 179, "0.75 eV": 59, "1 eV": 23, "1.25 eV": 14, "1.5 eV": 9.7, "2 eV": 10, "3 eV": 7.9, "5 eV": 5.1}, "plasmonic_quality_−ε1/ε2_at_633_nm": 1.0, "colour_CIELAB": {"L*": 84, "a*": 1, "b*": 8, "C*": 8}, "sunlight_absorbed_by_an_opaque_piece_percent": 24, "daylight_through_a_10_nm_film_percent": 35, "width_of_hyperbolic_range_eV": 0.0, "absorption_of_a_small_sphere_in_water_um2_per_um3": {"400 to 700 nm": 25, "700 to 1350 nm": 2.5}, "mean_interband_ε2_from_800_to_2500_nm": 46}, "ground_state": {"method": "r²SCAN", "program": "dft", "energy_above_hull_meV_per_atom": 1, "magnetic_order": "none"}, "notes_on_the_results": {"notes": ["The free electrons' plasma energy is 6.50 eV (6.6 across c and 6.3 along c). The mean ε₁ first rises through zero at 8.85 eV, but with an ε₂ of 2.6 that is too damped to count as a plasmon. With such a loss a zero counts only if its width is under a fifth of its energy, and this one's width is more than that energy. The mean ε has no plasmon up to 23 eV.", "The mean ε₂ of the transitions between bands is already over 1 at 0.3 eV, the lowest energy that is looked at, so no onset is given.", "The absorption of a small sphere of it in water has no strong, clear peak between 0.5 and 5 eV, but rises to 87 μm² per μm³ by 5 eV. The sphere's plasmon needs ε₁ near −3.5 and a small ε₂."]}, "run_times": {"this_property": ["r²SCAN single point with independent-particle optics (20 atoms, 256 k-points, 128-point k-mesh for the optics, 284 bands, k·p interpolation between the k-points): 6.5 min on 4 vCPUs (Intel Xeon)."]}}